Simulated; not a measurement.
{"step": "Al(N(CH3)2)Br* → Al(N(CH3)2)* + Br*", "face": "Al₃Ti(110)", "about": "Part of a network of reactions for the thermal atomic layer deposition of Al3Ti on itself. The slab was cut from the crystal at rev-vdW-DF2's lattice (a = 3.833, c = 8.610 Å), and is 8.1 Å thick, with its lowest 57% of atoms held and Al outermost. In rev-vdW-DF2 it had the lowest surface energy of 23 endings of 9 low-index faces that aren't polar, each in its smallest cell, at chemical potentials midway between those of the film's equilibria with its two neighbouring solids. In rev-vdW-DF2's tests of this slab with Cl, CO and an adatom, a finer k-mesh than the energies' moved an energy of adsorption by up to 0.03 eV (1.9%), a wider cell (where the site was the same) by 0.007 eV (0.5%), and more held layers by 0.07 eV (4.5%), where the percentages are of those energies' mean size.", "method": "Plane-wave PAW DFT in our DFT code. rev-vdW-DF2 made the structures and vibrations, from starts that learned potentials proposed, and r²SCAN+rVV10, optB88-vdW and RPBE are single points on those structures. optB88-vdW is close kin to rev-vdW-DF2, so their agreement shows little, and RPBE has no dispersion, so it binds large fragments too weakly. A star marks what is adsorbed. Each fragment is alone in its cell on a clean face, where a film that grows is crowded and rough. Energies are electronic, with no zero-point energy unless they say so. The slab is Al66Ti18, with its lowest 48 atoms held, in a cell of 1.40 nm² by 25 Å, with a dipole correction. Its k-mesh is 2×2 shifted for structures and 3×3 shifted for energies, which are extrapolated from a Gaussian smearing of 0.2 eV. Each energy had a search for lower electronic states. rev-vdW-DF2's also tested for a magnet, and the other methods have spin only where it found one. Wavenumbers are with the slab held still, so by the reduced mass the stretch of a bond to one of its atoms is too low, by up to about half where that atom is much the lighter. Reactants and products are each at their lowest found, and apart, from runs that aren't among those timed here. Atoms count as bonded within 1.22 times the sum of their covalent radii plus 0.1 Å, and hollows of different stacking aren't told apart.", "search": "The learned potential PET-MAD began 18 scans and 40 guesses with the bonds half made, and refined the lowest, which it also tried at 24 other places. Another learned potential climbed from 32 copies of the lowest tops. DFT tried 3 of the lowest paths, and a lower one may exist. Moves between sites and conformers are taken to be faster than the step. One calculator jumped between all these structures, which is the likely cause of any warning on its trajectory's energy.", "known_errors": ["Against 15 barriers of small molecules on Ru, Rh, Ir and NiAl, derived from measurements (three are those of functionals that match molecular beams, one of them RPBE), the mean absolute error was 0.41 eV (46% of the mean size) in rev-vdW-DF2, 0.50 (55%) in r²SCAN+rVV10, 0.35 (39%) in optB88-vdW and 0.16 (18%) in RPBE. On average rev-vdW-DF2 put the 7 from the gas 0.56 eV (77%) too low, the 5 splittings on the surface 0.29 eV (31%) too low and the 3 recombinations 0.28 eV (22%) too high. In rev-vdW-DF2, 29 differences between them of over 0.2 eV (0.87 on average) were 58% off, and 86% had the right sign. So rev-vdW-DF2 missed our pass mark (0.2 eV and 25%, with differences under 50% off and 85% right in sign). RPBE met it. Trends between faces are barely tested. No measured case had a halogen, a precursor or a large ligand, or was on Mo or a silicide.", "In all 26 whole reactions that were checked against tabulated enthalpies (of metal halides, carbonyls and RuO₄), all four methods put the way from the gaseous precursor to the film too far uphill, by a mean 1.6 to 1.9 eV a molecule (47% to 57% of the mean size). Their spread doesn't show this error, and how it's shared among the steps is unknown.", "A random 162 steps were searched again on PET-MAD alone, about three times as hard and from another seed. In rev-vdW-DF2 its top was over 0.1 eV lower (about 14% of a typical barrier) in 24, and that much higher in 11. Only 10 of the lower ones were converged saddles that lead to the products, and those were at most 0.5 eV lower.", "As a test of the program alone, VASP made r²SCAN+rVV10 single points on the same structures for 1099 steps of smaller fragments without spin. Its barriers differed from our DFT code's by a mean 0.004 eV (0.6% of their mean size), and by at most 0.03."], "outcome": "The top is a saddle that was converged on DFT's forces, with a negative curvature along its mode. DFT relaxations from its two sides gave the structures before and after it. Those could stop at 0.05 eV/Å, so either may be a shelf and no true minimum.", "top_above_the_reactants_eV": {"rev-vdW-DF2": 0.75, "r²SCAN+rVV10": 0.87, "optB88-vdW": 0.77, "RPBE": 0.76, "range": "0.12 eV, 15% of their mean size (0.12 eV without RPBE)"}, "reaction_energy_eV": {"rev-vdW-DF2": 0.84, "r²SCAN+rVV10": 0.93, "optB88-vdW": 0.87, "RPBE": 0.83, "range": "0.10 eV, 12% of their mean size (0.09 eV without RPBE)", "signs": "agree"}, "rates": {"about": "By transition-state theory, at kT/h over the highest in free energy of the top and the two sides, with no tunnelling, diffusion or count of equivalent paths. Where two fragments meet, a constant is per site, and is to be multiplied by both coverages. The adsorbate's atoms vibrate harmonically on a rigid slab, with imaginary modes and those under 50 cm⁻¹ raised to that, which understates the entropy of what is loosely bound.", "°C": [200, 300, 400], "forward": {"rev-vdW-DF2_zero_point_change_to_the_top_eV": -0.02, "rev-vdW-DF2_prefactor_over_the_top_at_300_°C_per_s": "3.5e+12", "log10_rate_constant_per_s": {"rev-vdW-DF2": [4.4, 6.1, 7.1], "r²SCAN+rVV10": [3.5, 5.1, 6.2], "optB88-vdW": [4.1, 5.8, 7.0], "RPBE": [4.5, 6.0, 7.0], "range": [1.0, 1.0, 0.9], "range_without_RPBE": [0.9, 1.0, 0.9]}}, "backward": {"rev-vdW-DF2_zero_point_change_to_the_top_eV": 0.0, "rev-vdW-DF2_prefactor_over_the_top_at_300_°C_per_s": "2.1e+12", "log10_rate_constant_per_s": {"rev-vdW-DF2": [13.0, 13.1, 13.0], "r²SCAN+rVV10": [13.0, 12.9, 12.8], "optB88-vdW": [13.0, 13.1, 13.1], "RPBE": [13.0, 13.0, 12.9], "range": [0.0, 0.2, 0.3], "range_without_RPBE": [0.0, 0.2, 0.3]}}}, "in_rev-vdW-DF2": {"apart": {"Al(N(CH3)2)Br*": "Al to 4 Al and 1 Ti; N to 1 Al", "Al(N(CH3)2)*": "Al to 4 Al and 1 Ti; N to 1 Al", "Br*": "Br to 2 Al"}, "along_the_path": {"before": {"eV_against_the_top_on_the_structures_mesh": -0.72, "parting_Al1–Br2_Å": 2.35, "bonded": "Al to 4 Al and 1 Ti; N to 1 Al"}, "top": {"eV_against_the_top_on_the_structures_mesh": 0.0, "parting_Al1–Br2_Å": 3.57, "bonded": "Al to 4 Al and 1 Ti; Br to 2 Al; N to 1 Al"}, "after": {"eV_against_the_top_on_the_structures_mesh": 0.0, "parting_Al1–Br2_Å": 3.8, "bonded": "Al to 4 Al and 1 Ti; Br to 2 Al; N to 1 Al"}}, "at_the_top": {"bonds_to_the_slab_Å": {"Al1–Ti(s)": [2.54], "Al1–Al(s)": [2.66, 2.74, 2.97, 3.03], "Br2–Al(s)": [2.53, 2.82], "N7–Al(s)": [2.12]}, "own_bonds_Å": {"Al1–N7": 1.94, "C3–N7": 1.48, "N7–C8": 1.48}, "bader_charge_e": -1.21, "bader_charges_e": {"Al1": 0.46, "Br2": -0.79, "C3": 0.28, "N7": -1.51, "C8": 0.3}, "work_function_eV": {"clean": 4.3, "with_it": 3.94}, "d_band_centre_of_the_bonded_atoms_when_clean_eV": 1.23, "largest_move_of_a_slab_atom_Å": 0.22, "wavenumbers_cm-1": "35i 40 81 83 100 130 169 180 222 238 251 260 333 386 523 888 1018 1072 1096 1131 1207 1385 1410 1417 1433 1438 1454 2893 2898 2954 2964 2969 2989", "structure_Å": "Al1 0.00 0.00 1.17; Br2 -2.79 1.92 2.31; C3 2.16 -1.08 2.80; H4 1.97 -0.60 3.78; H5 2.75 -0.38 2.18; H6 2.77 -1.99 2.98; N7 0.89 -1.42 2.13; C8 0.10 -2.31 3.01; H9 0.66 -3.24 3.21; H10 -0.85 -2.58 2.53; H11 -0.12 -1.82 3.97; Ti(s) -0.37 0.03 -1.34; Al(s) -1.73 -2.07 -0.08; Al(s) 1.05 2.27 0.06; Al(s) 1.10 -2.21 0.17; Al(s) -1.71 2.23 0.04; Al(s) -4.44 2.19 0.04"}}, "notes": ["In rev-vdW-DF2, r²SCAN+rVV10, optB88-vdW, RPBE the top lies below the reactants or the products, so the barrier is only the rise to the higher of those."], "run_times": ["a search for a fragment's poses with the learned potential PET-MAD (95 atoms): 605 s on 16 vCPUs (AMD EPYC).", "a search for a step's saddles with the learned potential PET-MAD (95 atoms): 1,215 s on 16 vCPUs (Intel Xeon).", "rev-vdW-DF2 search for a saddle and its ends in our DFT code, with the learned potential PET-MAD choosing the steps (95 atoms): 2,459 s on 16 vCPUs (Intel Xeon).", "rev-vdW-DF2 relaxation of a slab in our DFT code (84 atoms): 22 s on 16 vCPUs (AMD EPYC).", "rev-vdW-DF2 single point on a slab in our DFT code, with a search for lower electronic states, 3 runs (84 to 95 atoms): 16 to 228 s each on 16 vCPUs (AMD EPYC).", "r²SCAN+rVV10 single point on a slab in our DFT code, with a search for lower electronic states, 2 runs (84 to 95 atoms): 87 to 174 s each on 16 vCPUs (AMD EPYC).", "optB88-vdW single point on a slab in our DFT code, with a search for lower electronic states, 2 runs (84 to 95 atoms): 23 to 39 s each on 16 vCPUs (AMD EPYC).", "RPBE single point on a slab in our DFT code, with a search for lower electronic states, 2 runs (84 to 95 atoms): 21 to 27 s each on 16 vCPUs (AMD EPYC).", "searches for saddles and their ends with a learned potential, and not DFT (95 atoms): 26 s on one shared H100.", "rev-vdW-DF2 force constants of an adsorbate by finite differences in our DFT code, 2 runs (95 atoms): 386 to 545 s each on 16 vCPUs (AMD EPYC)."]}